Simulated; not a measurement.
{"formula": "TaCrPt2", "space_group": "P4/mmm", "property": "orbital make-up of the electronic states", "method": {"name": "r²SCAN, with Löwdin's projections of the states", "program": "our DFT code", "known_error": "In our tests on 61 crystals, our DFT code and VASP agreed within 0.05 eV on a centre and 1 point on a share nine times in ten, but another choice of orbitals often changes a share by 10 to 60% of itself, and typically moves a centre by 0.1 eV, or by 0.3 for an early metal's d and 0.7 for a metal's p."}, "notes": ["Our DFT code projects the states on free atoms' orbitals, made orthogonal by Löwdin's method, and our own script averages over energy, so counts and shares are approximate.", "A shell's centre is the mean energy of the middle 80% of its filled states, over all its element's atoms, and its marks are the means around their 10% and 90% points. Its count includes its share of the bonds, so a formally empty shell has one too.", "Energies are from the Fermi level, and states are counted down to −12 eV, or −17 for Ta 5d and Cr 3d. A shell may have gaps between its marks, so its centre is a mean and needn't be a level. Weight in a distant band can pull a mark far out, and the centre too.", "Densities of states are of both spins, and are converged to about 5%, except beside narrow peaks and in dips. Those at the Fermi level are averaged over about 0.1 eV, so beside a steep edge they take in its tail.", "The rest of the states lies in shells that aren't named, such as most elements' outer s, or in no orbital, as between the atoms. Most metals' empty p shells aren't projected on, so their neighbours' counts and shares take in part of that weight.", "These states are calculated without spin–orbit coupling, which would split Pt 5d and Ta 5d.", "The remaining notes are on the crystal's structure and ground state.", "r²SCAN puts the magnetic metals Cr, Fe and Co too low in energy beside many of their compounds, so one that has been made can seem unstable, most of all where that element is among its competing phases.", "r²SCAN can give a metal moments that are too large, or that the real one lacks, and can choose the wrong order."], "structure": {"cell": {"a": 3.912, "c": 3.957}, "sites": [["Ta", "1a", 0, 0, 0], ["Cr", "1c", 0.5, 0.5, 0], ["Pt", "2e", 0, 0.5, 0.5]], "relaxed_in": "r²SCAN", "starting_structure": "a calculated one from the Alexandria database"}, "values": {"filled_shells": {"Ta 5d": {"electrons_per_atom": 3.9, "centre_eV": -3.24, "lower_mark_eV": -6.3, "upper_mark_eV": -0.5}, "Cr 3d": {"electrons_per_atom": 5.1, "centre_eV": -1.9, "lower_mark_eV": -5.1, "upper_mark_eV": -0.4}, "Pt 5d": {"electrons_per_atom": 8.8, "centre_eV": -4.36, "lower_mark_eV": -6.3, "upper_mark_eV": -2.0}}, "states_at_the_fermi_level_per_eV_per_atom": 0.92, "mean_states_per_eV_per_atom_in_ranges_from_the_fermi_level": {"−1.5 to 0 eV": 0.84, "−0.3 to 0 eV": 0.84, "0 to 0.3 eV": 0.59, "0 to 1.5 eV": 0.73}, "shares_at_the_fermi_level_percent": {"Cr 3d": 40, "Ta 5d": 27, "Pt 5d": 24, "the rest": 9}, "states_at_the_fermi_level_per_eV_per_atom_of_its_element": {"Ta 5d": 0.99, "Cr 3d": 1.47, "Pt 5d": 0.43}}, "ground_state": {"method": "r²SCAN", "program": "our DFT code", "energy_above_hull_meV_per_atom": 89, "magnetic_order": "ferromagnetic"}, "notes_on_the_results": {"notes": ["Within 1.5 eV of the Fermi level the density of states, per eV and atom and averaged over about 0.1 eV, is highest (1.44) at +1.35 eV. Within 1.5 eV of the Fermi level it is lowest (0.33) at +0.55 eV."]}, "run_times": {"this_property": ["Our DFT code, r²SCAN single point with density of states (4 atoms, 9×9×9 k-mesh, 17×17×17 k-mesh for the density of states, spin-polarised): 48 s on 4 vCPUs (AMD EPYC)."]}}